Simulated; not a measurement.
{"formula": "Rb2KCrI6", "space_group": "R-3", "property": "band gap", "method": {"name": "HSE06, without phonons or spin–orbit coupling, but for the values that name the coupling", "program": "dft", "known_error": "In our tests on 44 magnetic insulators of 3d metals, HSE06 missed the measured gap, mostly an edge of absorption, by 0.7 eV on average, and was usually too wide."}, "notes": ["The least direct gap is taken within one spin.", "That is with the moments along c, and is only an estimate, since a magnet's band edges may be other states in the two methods.", "Coordinates of k are in the reciprocal axes of the conventional cell.", "The remaining notes are on the crystal's structure and ground state.", "r²SCAN+U+rVV10 can choose the wrong magnetic order, or give one to a crystal that really has none."], "values": {"band_gap_eV": 2.03, "gap_type": "indirect", "valence_top_at": "Γ", "conduction_bottom_at": "zone-boundary point k = (0, 0.5, 1)", "least_direct_gap_eV": 2.19, "least_direct_gap_at": "zone-boundary point k = (0, 0.5, 1)", "band_gap_with_spin_orbit_eV": 1.81, "sizes_of_the_largest_moments_within_atomic_spheres_μB": {"Cr": 3.19}}, "structure": {"cell": {"a": 8.696, "c": 19.084}, "sites": [["Rb", "6c", 0, 0, 0.2526], ["K", "3a", 0, 0, 0], ["Cr", "3b", 0, 0, 0.5], ["I", "18f", 0.048, 0.4417, 0.2493]], "relaxed_in": "r²SCAN+U+rVV10 (U = 1 eV on Cr)", "starting_structure": "a calculated one from the Alexandria database"}, "ground_state": {"method": "r²SCAN+U+rVV10", "program": "dft", "energy_above_hull_meV_per_atom": 39, "band_gap_eV": 1.4, "band_gap_with_spin_orbit_eV": 1.19, "magnetic_order": "ferromagnetic"}, "notes_on_the_results": {"notes": ["Both edges belong to the majority spin.", "The gap with spin–orbit coupling is HSE06's, less the 0.22 eV that the coupling takes from the gap in r²SCAN+U+rVV10 on this structure.", "The remaining notes are on the crystal's structure and ground state.", "The spins lie 8.1 Å or more apart and hardly couple, so they would be paramagnetic at all but the lowest temperatures."]}, "run_times": {"this_property": ["HSE06 single point with band energies (10 atoms, 3×3×3 k-mesh, bands at 3 k-points, spin-polarised): 73 s on 16 vCPUs (Intel Xeon)."]}}